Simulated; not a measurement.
{"series": "Au through openings in graphene", "what_changes": "the opening", "about": "These values are gathered from the members' own records, and the series may have further members that aren't given here. A pair of members is compared in the methods that have both. The methods disagree on it if two put it in opposite orders, each by more than any stated margin, and it's otherwise too close to tell if one is within that margin. Signs are counted likewise. A percentage is null where the mean size is within the margin. Agreement between methods doesn't show that they're right.", "quantities": [{"quantity": "the barrier for one neutral atom to pass through, from where it lands on the upper face (0 where it falls into the opening; a low one can hide a deep trap, as it leaves out the energy to get away), in eV", "methods_and_checks": ["Plane-wave PAW DFT in our DFT code, on a neutral, free-standing sheet. r²SCAN+rVV10 (in TaS₂ and NbS₂, rev-vdW-DF2) relaxed the minima and paths, which the learned potential PET-MAD-S 1.6 proposed, and the other functionals are single points at its structures. The barriers are unchecked, as we found no measured one for a metal's passage through a known opening. Against related measurements, mostly on supported sheets or bulk crystals, r²SCAN+rVV10 missed two of our marks. Taking a top under the free atom's energy plus 0.3 eV as passable, it gave 4 of 5 reported outcomes (3 of them inferred with DFT's help), but not the only one that was blocked, Au at bilayer silica. For K on graphene it gave a binding 46% (0.46 eV) stronger, and a height just over 7% lower, than those on graphite, against marks of 25% and 7%. It met our marks on 6 bond lengths in graphene's holes (1.2% off on average; 4 are EXAFS fits of N-doped carbon powders) and on adatoms' sites and magnetism (5 of 6 right, but not Co's site). The search can miss a lower path or minimum. A second one, with other random starts and twice the effort, moved 5 of 58 random cases' barriers by over 0.1 eV: one down by 0.4 eV (53%), and four up by 8 to 14%. Another learned potential led DFT to a barrier over 0.1 eV lower in 2 of 27 (by 4 to 5%), and to such a deeper minimum in 1 of 28 (by 7% of its binding). Cells about twice as large moved 10 barriers by 0.05 eV on average (1.5% of their mean, but 45% of the smallest), and their binding energies by up to 7%, though the cases that depend most on the k-mesh weren't among them. In 4 cases VASP, on the same structures, differed by up to 0.02 eV in the barrier (at most 8%) and up to 0.13 eV in the binding energy (29% of that one)."], "members": [{"member": "a 21.8° tilt boundary of pentagons and heptagons", "r²SCAN+rVV10": 6.92, "HSE06+rVV10": 7.39, "rev-vdW-DF2": 6.78, "RPBE": 6.72}, {"member": "no defect", "r²SCAN+rVV10": 10.53, "HSE06+rVV10": 11.15, "rev-vdW-DF2": 10.06, "RPBE": 9.91}, {"member": "a single C vacancy", "r²SCAN+rVV10": 2.57, "HSE06+rVV10": 2.52, "rev-vdW-DF2": 2.62, "RPBE": 2.72}, {"member": "a single C vacancy whose 3 rim atoms are replaced by N", "r²SCAN+rVV10": 3.61, "HSE06+rVV10": 4.05, "rev-vdW-DF2": 3.4, "RPBE": 3.43}, {"member": "a divacancy", "note": "In r²SCAN+rVV10 the opening holds the atom 4.6 eV more tightly than the perfect sheet does, so getting away costs more than passing.", "r²SCAN+rVV10": 0.0, "HSE06+rVV10": 0.0, "rev-vdW-DF2": 0.0, "RPBE": 0.0}, {"member": "a divacancy rebuilt as three pentagons and three heptagons", "r²SCAN+rVV10": 4.74, "HSE06+rVV10": 5.1, "rev-vdW-DF2": 4.83, "RPBE": 5.13}, {"member": "a divacancy whose 4 rim atoms are replaced by N", "note": "From above the atom relaxes as far as it does from below, so no barrier was found on the way in. What holds it back is the depth of its minimum. In r²SCAN+rVV10 the opening holds the atom 3.1 eV more tightly than the perfect sheet does, so getting away costs more than passing.", "r²SCAN+rVV10": 0.0}, {"member": "a divacancy whose 4 rim atoms are replaced by N and O in turn", "r²SCAN+rVV10": 0.88, "HSE06+rVV10": 0.88, "rev-vdW-DF2": 1.0, "RPBE": 1.52}, {"member": "a divacancy whose 4 rim atoms are replaced by O", "r²SCAN+rVV10": 2.44, "HSE06+rVV10": 2.6, "rev-vdW-DF2": 2.38, "RPBE": 2.09}, {"member": "a divacancy whose 4 rim atoms each carry one H", "r²SCAN+rVV10": 2.08, "HSE06+rVV10": 2.22, "rev-vdW-DF2": 2.13, "RPBE": 2.38}, {"member": "a trivacancy", "note": "From above the atom relaxes as far as it does from below, so no barrier was found on the way in. What holds it back is the depth of its minimum. In r²SCAN+rVV10 the opening holds the atom 4.6 eV more tightly than the perfect sheet does, so getting away costs more than passing.", "r²SCAN+rVV10": 0.0}, {"member": "a four-atom hole (one C and its three neighbours)", "note": "From above the atom relaxes as far as it does from below, so no barrier was found on the way in. What holds it back is the depth of its minimum. Another drop stopped further out, at a height of 2.2 Å and 1.2 eV higher in r²SCAN+rVV10, and the hop in from there wasn't climbed. In r²SCAN+rVV10 the opening holds the atom 1.5 eV more tightly than the perfect sheet does, so getting away costs more than passing.", "r²SCAN+rVV10": 0.0}, {"member": "a four-atom hole (one C and its three neighbours) whose 6 rim atoms each carry one H", "note": "The highest hop stays outside the sheet, on one face, so the crossing itself is easier than the barrier.", "r²SCAN+rVV10": 1.25, "HSE06+rVV10": 1.39, "rev-vdW-DF2": 1.28, "RPBE": 1.45}, {"member": "a six-atom hole (one ring)", "note": "From above the atom relaxes as far as it does from below, so no barrier was found on the way in. What holds it back is the depth of its minimum. In r²SCAN+rVV10 the opening holds the atom 5.3 eV more tightly than the perfect sheet does, so getting away costs more than passing.", "r²SCAN+rVV10": 0.0}, {"member": "a six-atom hole (one ring) whose 6 rim atoms are replaced by N", "note": "From above the atom relaxes as far as it does from below, so no barrier was found on the way in. What holds it back is the depth of its minimum. In r²SCAN+rVV10 the opening holds the atom 2.0 eV more tightly than the perfect sheet does, so getting away costs more than passing.", "r²SCAN+rVV10": 0.0}, {"member": "a six-atom hole (one ring) whose 6 rim atoms are replaced by O", "note": "The program couldn't confirm that the top is a first-order saddle.", "r²SCAN+rVV10": 0.53, "HSE06+rVV10": 0.43, "rev-vdW-DF2": 0.65, "RPBE": 0.84}, {"member": "a six-atom hole (one ring) whose 6 rim atoms each carry one F", "r²SCAN+rVV10": 1.78, "HSE06+rVV10": 1.96, "rev-vdW-DF2": 1.79, "RPBE": 1.86}, {"member": "a six-atom hole (one ring) whose 6 rim atoms each carry one H", "r²SCAN+rVV10": 1.53, "HSE06+rVV10": 1.69, "rev-vdW-DF2": 1.54, "RPBE": 1.65}], "agreement": {"margin": 0.1, "all methods": {"on_each_member's_sign": {"agree": 12, "disagree": 0, "too_close_to_tell": 1}, "on_each_pair's_order": {"agree": 75, "disagree": 1, "too_close_to_tell": 2}}, "HSE06+rVV10 against r²SCAN+rVV10": {"on_each_member's_sign": {"agree": 12, "disagree": 0, "too_close_to_tell": 1}, "on_each_pair's_order": {"agree": 77, "disagree": 0, "too_close_to_tell": 1}, "mean_difference": 0.194, "mean_absolute_difference_as_percent_of_the_mean_size": 7.3, "mean_absolute_difference_in_changes_between_members_as_percent_of_their_mean_size": 8.2}, "rev-vdW-DF2 against r²SCAN+rVV10": {"on_each_member's_sign": {"agree": 12, "disagree": 0, "too_close_to_tell": 1}, "on_each_pair's_order": {"agree": 78, "disagree": 0}, "mean_difference": -0.0308, "mean_absolute_difference_as_percent_of_the_mean_size": 3.5, "mean_absolute_difference_in_changes_between_members_as_percent_of_their_mean_size": 5.4}, "RPBE against r²SCAN+rVV10": {"on_each_member's_sign": {"agree": 12, "disagree": 0, "too_close_to_tell": 1}, "on_each_pair's_order": {"agree": 76, "disagree": 1, "too_close_to_tell": 1}, "mean_difference": 0.0646, "mean_absolute_difference_as_percent_of_the_mean_size": 9.1, "mean_absolute_difference_in_changes_between_members_as_percent_of_their_mean_size": 12.6}}}, {"quantity": "the atom's binding energy in the deepest minimum that was found at the opening with the sheet's atoms in their places, from the free atom (positive where it binds), in eV", "methods_and_checks": ["Plane-wave PAW DFT in our DFT code, on a neutral, free-standing sheet. r²SCAN+rVV10 (in TaS₂ and NbS₂, rev-vdW-DF2) relaxed the minima and paths, which the learned potential PET-MAD-S 1.6 proposed, and the other functionals are single points at its structures. The barriers are unchecked, as we found no measured one for a metal's passage through a known opening. Against related measurements, mostly on supported sheets or bulk crystals, r²SCAN+rVV10 missed two of our marks. Taking a top under the free atom's energy plus 0.3 eV as passable, it gave 4 of 5 reported outcomes (3 of them inferred with DFT's help), but not the only one that was blocked, Au at bilayer silica. For K on graphene it gave a binding 46% (0.46 eV) stronger, and a height just over 7% lower, than those on graphite, against marks of 25% and 7%. It met our marks on 6 bond lengths in graphene's holes (1.2% off on average; 4 are EXAFS fits of N-doped carbon powders) and on adatoms' sites and magnetism (5 of 6 right, but not Co's site). The search can miss a lower path or minimum. A second one, with other random starts and twice the effort, moved 5 of 58 random cases' barriers by over 0.1 eV: one down by 0.4 eV (53%), and four up by 8 to 14%. Another learned potential led DFT to a barrier over 0.1 eV lower in 2 of 27 (by 4 to 5%), and to such a deeper minimum in 1 of 28 (by 7% of its binding). Cells about twice as large moved 10 barriers by 0.05 eV on average (1.5% of their mean, but 45% of the smallest), and their binding energies by up to 7%, though the cases that depend most on the k-mesh weren't among them. In 4 cases VASP, on the same structures, differed by up to 0.02 eV in the barrier (at most 8%) and up to 0.13 eV in the binding energy (29% of that one)."], "members": [{"member": "a 21.8° tilt boundary of pentagons and heptagons", "r²SCAN+rVV10": 0.74, "HSE06+rVV10": 0.46, "rev-vdW-DF2": 0.72, "RPBE": 0.14}, {"member": "no defect", "r²SCAN+rVV10": 0.5, "HSE06+rVV10": 0.31, "rev-vdW-DF2": 0.37, "RPBE": -0.21}, {"member": "a single C vacancy", "r²SCAN+rVV10": 2.74, "HSE06+rVV10": 2.51, "rev-vdW-DF2": 2.56, "RPBE": 1.68}, {"member": "a single C vacancy whose 3 rim atoms are replaced by N", "r²SCAN+rVV10": 1.62, "HSE06+rVV10": 1.56, "rev-vdW-DF2": 1.46, "RPBE": 0.63}, {"member": "a divacancy", "r²SCAN+rVV10": 5.08, "HSE06+rVV10": 4.98, "rev-vdW-DF2": 4.19, "RPBE": 2.97}, {"member": "a divacancy rebuilt as three pentagons and three heptagons", "r²SCAN+rVV10": 1.38, "HSE06+rVV10": 1.27, "rev-vdW-DF2": 1.25, "RPBE": 0.62}, {"member": "a divacancy whose 4 rim atoms are replaced by N", "r²SCAN+rVV10": 3.64, "HSE06+rVV10": 3.37, "rev-vdW-DF2": 3.25, "RPBE": 1.9}, {"member": "a divacancy whose 4 rim atoms are replaced by N and O in turn", "r²SCAN+rVV10": 0.88, "HSE06+rVV10": 0.61, "rev-vdW-DF2": 0.8, "RPBE": 0.21}, {"member": "a divacancy whose 4 rim atoms are replaced by O", "r²SCAN+rVV10": 1.1, "HSE06+rVV10": 0.8, "rev-vdW-DF2": 1.07, "RPBE": 0.46}, {"member": "a divacancy whose 4 rim atoms each carry one H", "r²SCAN+rVV10": 0.94, "HSE06+rVV10": 0.7, "rev-vdW-DF2": 0.86, "RPBE": 0.36}, {"member": "a trivacancy", "r²SCAN+rVV10": 5.12, "HSE06+rVV10": 5.12, "rev-vdW-DF2": 4.31, "RPBE": 3.01}, {"member": "a four-atom hole (one C and its three neighbours)", "r²SCAN+rVV10": 2.03, "HSE06+rVV10": 1.76, "rev-vdW-DF2": 1.26, "RPBE": 0.01}, {"member": "a four-atom hole (one C and its three neighbours) whose 6 rim atoms each carry one H", "r²SCAN+rVV10": 1.33, "HSE06+rVV10": 1.13, "rev-vdW-DF2": 1.37, "RPBE": 0.81}, {"member": "a six-atom hole (one ring)", "r²SCAN+rVV10": 5.77, "HSE06+rVV10": 5.64, "rev-vdW-DF2": 6.13, "RPBE": 5.31}, {"member": "a six-atom hole (one ring) whose 6 rim atoms are replaced by N", "r²SCAN+rVV10": 2.47, "HSE06+rVV10": 2.22, "rev-vdW-DF2": 2.3, "RPBE": 1.52}, {"member": "a six-atom hole (one ring) whose 6 rim atoms are replaced by O", "note": "The program couldn't confirm that the top is a first-order saddle.", "r²SCAN+rVV10": 0.66, "HSE06+rVV10": 0.37, "rev-vdW-DF2": 0.57, "RPBE": 0.0}, {"member": "a six-atom hole (one ring) whose 6 rim atoms each carry one F", "note": "In r²SCAN+rVV10 a minimum with an atom of the sheet out of its place lies 0.6 eV deeper.", "r²SCAN+rVV10": 0.58, "HSE06+rVV10": 0.26, "rev-vdW-DF2": 0.42, "RPBE": -0.24}, {"member": "a six-atom hole (one ring) whose 6 rim atoms each carry one H", "r²SCAN+rVV10": 0.9, "HSE06+rVV10": 0.63, "rev-vdW-DF2": 0.78, "RPBE": 0.21}], "agreement": {"margin": 0.1, "all methods": {"on_each_member's_sign": {"agree": 14, "disagree": 2, "too_close_to_tell": 2}, "on_each_pair's_order": {"agree": 130, "disagree": 10, "too_close_to_tell": 13}}, "HSE06+rVV10 against r²SCAN+rVV10": {"on_each_member's_sign": {"agree": 18, "disagree": 0}, "on_each_pair's_order": {"agree": 143, "disagree": 0, "too_close_to_tell": 10}, "mean_difference": -0.21, "mean_absolute_difference_as_percent_of_the_mean_size": 10.1, "mean_absolute_difference_in_changes_between_members_as_percent_of_their_mean_size": 5.6}, "rev-vdW-DF2 against r²SCAN+rVV10": {"on_each_member's_sign": {"agree": 18, "disagree": 0}, "on_each_pair's_order": {"agree": 139, "disagree": 2, "too_close_to_tell": 12}, "mean_difference": -0.212, "mean_absolute_difference_as_percent_of_the_mean_size": 12.3, "mean_absolute_difference_in_changes_between_members_as_percent_of_their_mean_size": 17.6}, "RPBE against r²SCAN+rVV10": {"on_each_member's_sign": {"agree": 14, "disagree": 2, "too_close_to_tell": 2}, "on_each_pair's_order": {"agree": 131, "disagree": 9, "too_close_to_tell": 13}, "mean_difference": -1.0, "mean_absolute_difference_as_percent_of_the_mean_size": 48.3, "mean_absolute_difference_in_changes_between_members_as_percent_of_their_mean_size": 32.3}}}]}